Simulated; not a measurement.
{"formula": "Mn3Fe9Co", "space_group": "P1", "property": "plasma frequency and Fermi velocity", "method": {"name": "r²SCAN", "program": "The DFT code and BoltzTraP2 26.3.1", "known_error": "In our tests on 28 metals, its plasma frequencies missed the measured ones by 13% in the median and were mostly too high, most of all in the magnets Fe and FeSn, at 1.7 and 2.6 times the measured."}, "notes": ["BoltzTraP2 interpolated the bands from 5851 irreducible k-points. The sums over the Fermi surface are at 300 K, without spin–orbit coupling. The plasma frequency is Drude's, unscreened. All electrons are taken to have one mean free path λ, which isn't calculated. Correlations that make electrons heavier are left out.", "These are the figures of the magnetic order that is given, and can change much with that order.", "The remaining notes are on the crystal's structure and ground state.", "r²SCAN puts the magnetic metals Cr, Fe and Co too low in energy beside many of their compounds, so one that has been made can seem unstable, most of all where that element is among its competing phases.", "r²SCAN can give a metal moments that are too large, or that the real one lacks, and can choose the wrong order."], "values": {"plasma_frequency_eV": 3.97, "rms_fermi_velocity_1e5_m_per_s": 3.35, "resistivity_times_mean_free_path_1e-16_ohm_m2": 13.5, "lowest_plasma_frequency_eV": 2.93, "highest_plasma_frequency_eV": 5.38, "resistivity_times_mean_free_path_along_best_axis_1e-16_ohm_m2": 7.81, "resistivity_times_mean_free_path_along_worst_axis_1e-16_ohm_m2": 22.6, "spin_polarisation_of_current_percent": 74}, "structure": {"cell": {"a": 2.509, "b": 8.448, "c": 8.544, "alpha": 118.23, "beta": 95.84, "gamma": 95.53}, "sites": [["Mn", "1a", 0, 0, 0], ["Mn", "1a", 0.1955, 0.5324, 0.1517], ["Mn", "1a", 0.595, 0.7666, 0.0757], ["Fe", "1a", 0.0553, 0.8476, 0.3916], ["Fe", "1a", 0.139, 0.6836, 0.7581], ["Fe", "1a", 0.4049, 0.2305, 0.918], ["Fe", "1a", 0.4376, 0.0813, 0.3168], ["Fe", "1a", 0.5107, 0.918, 0.6908], ["Fe", "1a", 0.6737, 0.6122, 0.4602], ["Fe", "1a", 0.743, 0.4528, 0.834], ["Fe", "1a", 0.7982, 0.3027, 0.2345], ["Fe", "1a", 0.9114, 0.1504, 0.6118], ["Co", "1a", 0.2851, 0.3827, 0.538]], "relaxed_in": "r²SCAN", "starting_structure": "a calculated one from the Alexandria database"}, "ground_state": {"method": "r²SCAN", "program": "dft", "energy_above_hull_meV_per_atom": 103, "magnetic_order": "ferrimagnetic"}, "notes_on_the_results": {"notes": ["The plasma frequency is 5.38 eV along a, 3.13 at 6° from [111] and 2.93 at 4° from [01−1], with a root mean square of 3.97.", "The resistivity times λ is 7.81 × 10⁻¹⁶ Ω m² along a, 19.9 at 8° from [111] and 22.6 at 5° from [01−1], with a harmonic mean of 13.5.", "The mean plasma frequency is 3.70 eV for the majority spin and 1.44 eV for the minority spin, which add in squares. In these sums the two spins have 0.23 and 0.42 states per eV and atom, with root-mean-square velocities of 5.29 and 1.50 × 10⁵ m/s. With one relaxation time, the current's spin polarisation is 74%, in favour of the majority spin."]}, "run_times": {"this_property": ["r²SCAN single point with band energies, 37 runs (13 atoms, 660 k-points, spin-polarised): from 1.7 min to 3.6 min (both of those: bands at 160 k-points) on 16 vCPUs, summing to 84 min.", "BoltzTraP2, band interpolation and Boltzmann transport, 3 runs (13 atoms, 22 bands): from 6 s (251 irreducible k-points) to 21 s (1,982 irreducible k-points) on 4 vCPUs (AMD EPYC), summing to 34 s.", "BoltzTraP2, band interpolation and Boltzmann transport (13 atoms, 22 bands, 5,851 irreducible k-points): 1.8 min on 32 vCPUs (AMD EPYC).", "Together these used 23 vCPU-hours."]}}